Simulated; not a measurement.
{"formula": "HfNiSi", "space_group": "F-43m", "property": "refractive index and optical absorption", "method": {"name": "r²SCAN by independent particles, moved to HSE06's gap, without excitons, local fields, phonons or spin–orbit coupling", "program": "dft", "known_error": "In our tests on 54 crystals with direct gaps over 1.2 eV, it missed the refractive index measured below the gap by 3% on average, while Abbe numbers were about a quarter too high, and absorption near the edge was often only half the measured."}, "notes": ["The onsets share the error of HSE06's gap. In our tests on eight compounds of Cr, Fe, Co or Ni without moments, HSE06's gap was always wider than the measured one, by 0.5 to 2.3 eV, about as much as it lay above plain r²SCAN's.", "The remaining notes are on the crystal's structure and ground state.", "In an intermetallic compound, boride, carbide or silicide of a transition metal, the gap in r²SCAN can be too wide as well as too narrow."], "caution": "Some of these results are doubtful; see the notes after them.", "values": {"refractive_index_at_long_wavelengths": 4.11, "electronic_permittivity": 16.9, "refractive_index_at_589_nm": 5.65, "abbe_number": null, "onset_of_direct_absorption_at_1_per_μm_eV": 1.62, "onset_above_band_gap_eV": 0.73, "onset_of_direct_absorption_at_10_per_μm_eV": 1.8, "direct_absorption_at_589_nm_per_μm": 36, "efficiency_of_an_ideal_solar_cell_0.5_μm_thick_by_direct_absorption_percent": 13.3}, "structure": {"cell": {"a": 5.753}, "sites": [["Hf", "4a", 0, 0, 0], ["Ni", "4c", 0.25, 0.25, 0.25], ["Si", "4b", 0.5, 0.5, 0.5]], "relaxed_in": "r²SCAN", "starting_structure": "a guess, made by putting other elements into another crystal's structure, and relaxing or resizing it with learned potentials"}, "ground_state": {"method": "r²SCAN", "program": "dft", "energy_above_hull_meV_per_atom": 64, "magnetic_order": "none"}, "notes_on_the_results": {"notes": ["Every transition is moved up by 0.19 eV, which makes the least direct gap 1.62 eV, as in HSE06. The band gap in HSE06 is 0.89 eV, and without phonons nothing is absorbed between the two.", "The transition across r²SCAN's least direct gap, at X, is allowed: its Kane energy 2|p|²/m is 1.36 eV, as a mean over polarisations. That is summed over the 2 transitions within about 0.03 eV of the lowest.", "Up to 9 eV, the mean ε₂, smoothed by 0.1 eV, has peaks of 22 at 2.3 eV, 26 at 3.8 eV and 19 at 5.4 eV.", "Light of 589 nm lies above the direct gap, so the index there is the real part of a complex one, which we haven't tested and which can change fast with the wavelength. The index doesn't rise from 656 nm to 486, where it is 5.52 and 4.09, so it has no Abbe number.", "Sunlight (AM1.5G) offers 52.1 mA/cm² above the band gap of 0.89 eV, of which a film 500 nm thick on a mirror, with no reflection at its front, absorbs 24.6 by direct transitions. With only the radiative loss of a perfect absorber with that gap, a film's efficiency would be 13.3%. With so indirect a gap a real film also absorbs with a phonon's help, as silicon does, and could be far more efficient.", "Spin–orbit coupling, which is left out, narrows the least direct gap by 0.16 eV, and may move the onsets by as much.", "The remaining notes are on the crystal's structure and ground state.", "The crystal lies 64 meV per atom above another structure of this formula, one from the Materials Project in space group Pnma."]}, "run_times": {"this_property": ["HSE06 single point with band energies (3 atoms, 7×7×7 k-mesh, bands at 5 k-points): 14 s on 16 vCPUs (AMD EPYC).", "r²SCAN single point with independent-particle optics (3 atoms, 9×9×9 k-mesh, 45 bands, k·p interpolation between the k-points): 22 s on 4 vCPUs (Intel Xeon).", "r²SCAN single point with independent-particle optics (3 atoms, 9×9×9 k-mesh, 1 k-point for the optics, 15 empty bands): 8 s on 4 vCPUs (Intel Xeon).", "Together these used 5.7 vCPU-minutes."]}}